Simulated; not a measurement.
{"formula": "Na2CaP2O7", "space_group": "P-1", "property": "surface energy and band edges", "of": {"face": "(0 1 1)", "termination": "Ca, with 2 O at 1.00 Å beneath it as cut"}, "method": {"name": "r²SCAN on a slab, with HSE06 for the band edges that are marked so", "program": "dft", "known_error": "In our tests on ten faces, ionisation energies were on average 0.4 eV off in HSE06 and 0.8 in r²SCAN, and up to 1.1 and 1.7 too low (MgO), and seven faces' affinities 0.3 and 0.4 eV off on average, and up to 0.9 and 1.2; the surface energy is untested."}, "notes": ["The band edges are the crystal's own, and leave out the face's states in the gap.", "The cut isn't flat, but goes round some atoms.", "The cut breaks 12.2 Ca–O (2.32 to 2.43 Å) and 4.1 Na–O (2.42 Å) bonds per nm², for the two new faces together.", "The slab is bare and stoichiometric. A learned potential (PET-OMat) chose its cut and starting positions, from which r²SCAN relaxed it, with its middle held. A reconstruction may have been missed.", "The remaining notes are on the crystal's structure and ground state.", "The gap in r²SCAN is typically 20 to 30% too narrow, by our tests."], "caution": "Some of these results are doubtful; see the notes after them.", "values": {"surface_energy_J_per_m2": 0.7, "ionisation_energy_eV": 5.72, "electron_affinity_eV": -0.08, "ionisation_energy_hse06_eV": 6.57, "electron_affinity_hse06_eV": -0.35, "filled_surface_states_above_valence_top_eV": 0.39, "tensile_surface_stress_averaged_over_directions_N_per_m": -0.7, "outer_atoms_move_out_from_slab_middle_A": {"Ca": -0.98}}, "structure": {"cell": {"a": 5.393, "b": 7.084, "c": 8.847, "alpha": 68.86, "beta": 89.38, "gamma": 89.13}, "sites": [["Na", "2i", 0.2366, 0.3695, 0.0524], ["Na", "2i", 0.27, 0.2948, 0.4844], ["Ca", "2i", 0.2339, 0.7499, 0.2172], ["P", "2i", 0.2474, 0.6179, 0.6727], ["P", "2i", 0.2914, 0.9286, 0.8102], ["O", "2i", 0.0113, 0.4473, 0.2618], ["O", "2i", 0.1592, 0.1323, 0.7488], ["O", "2i", 0.1656, 0.7695, 0.9535], ["O", "2i", 0.2722, 0.8531, 0.6563], ["O", "2i", 0.2825, 0.6294, 0.4989], ["O", "2i", 0.4329, 0.0546, 0.1639], ["O", "2i", 0.4554, 0.5021, 0.7845]], "relaxed_in": "r²SCAN", "starting_structure": "a measured one from the Crystallography Open Database", "slab": {"atoms": 72, "thickness_A": 19.2, "surface_cell": {"a": 5.39, "b": 9.12, "gamma": 89.9}}}, "ground_state": {"method": "r²SCAN", "program": "dft", "energy_above_hull_meV_per_atom": 1, "magnetic_order": "none"}, "notes_on_the_results": {"notes": ["Relaxing moves O atoms by up to 1.4 Å, so the values are of a face that has rearranged, and may no longer end as it was cut.", "The slab's lowest empty level lies 0.8 eV below the crystal's conduction band. It isn't counted as a state of the face, since it is bound by under 0.7 eV, if at all, and so probably spreads into the vacuum."]}, "run_times": {"this_property": ["The learned potential PET-OMat, first guess at the structure, which DFT may not use (24 atoms): 13 s on 4 vCPUs (AMD EPYC).", "The learned potential PET-OMat, screening and relaxations of candidate slabs, 4 runs (at most 128 atoms): from 3.4 min (1 face) to 20 min (16 faces) on 16 vCPUs (Intel Xeon), summing to 34 min.", "r²SCAN relaxation in a fixed cell, 6 runs (cell with vacuum): from 28 s (48 atoms, 9 k-points, 5 steps) to 51 s (72 atoms, 6 k-points, 10 steps) on 16 vCPUs (Intel Xeon), summing to 3.8 min.", "r²SCAN single point, 10 runs: from 6 s (24 atoms, 48 k-points) to 45 s (72 atoms, 12 k-points, cell with vacuum) on 16 vCPUs, summing to 3.6 min.", "r²SCAN single point (24 atoms, 36 k-points): 21 s on 4 vCPUs (Intel Xeon).", "r²SCAN single point with band energies, 2 runs (72 atoms, 12 k-points, cell with vacuum): 65 s (bands at 22 k-points) and 2.4 min (bands at 29 k-points) on 16 vCPUs (Intel Xeon).", "r²SCAN single point with band energies, 2 runs (24 atoms, bands at 1 k-point): 11 s (18 k-points) and 12 s (24 k-points) on 4 vCPUs (Intel Xeon).", "HSE06 single point with band energies (24 atoms, 18 k-points, bands at 3 k-points): 19 s on 16 vCPUs (Intel Xeon).", "HSE06 single point, 2 runs (48 atoms, 6 k-points, cell with vacuum): 89 to 91 s each on 16 vCPUs (Intel Xeon).", "Together these used 13 vCPU-hours.", "These runs were for 4 cuts of its faces together."]}}